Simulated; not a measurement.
{"formula": "Mg30CdZnO32", "space_group": "P4/mmm", "property": "orbital make-up of the electronic states", "method": {"name": "r²SCAN, with Löwdin's projections of the states", "program": "our DFT code", "known_error": "In our tests on 61 crystals, our DFT code and VASP agreed within 0.05 eV on a centre and 1 point on a share nine times in ten, but another choice of orbitals often changes a share by 10 to 60% of itself, and typically moves a centre by 0.1 eV, or by 0.3 for an early metal's d and 0.7 for a metal's p."}, "notes": ["Our DFT code projects the states on free atoms' orbitals, made orthogonal by Löwdin's method, and our own script averages over energy, so counts and shares are approximate.", "A shell's centre is the mean energy of the middle 80% of its filled states, over all its element's atoms, and its marks are the means around their 10% and 90% points. Its count includes its share of the bonds, so a formally empty shell has one too.", "What a shell has below the lowest energy that is counted, as in the 2s bands of N, O and F, is left out, so its count can be short.", "In our tests against measurement (in arXiv:1505.05245 and arXiv:2007.11150), r²SCAN put the d states of Zn and Cd 1.6 to 3.2 eV too high.", "Energies are from the valence-band top, and states are counted down to −12 eV, or −17 for Cd 4d and Zn 3d. A shell may have gaps between its marks, so its centre is a mean and needn't be a level. Weight in a distant band can pull a mark far out, and the centre too.", "The shares of the highest filled and the lowest empty state are means over any states that are degenerate with them. Those within 0.3 eV can differ, since a flatter band nearby can outweigh that state.", "The remaining notes are on the crystal's structure and ground state.", "The gap in r²SCAN is typically 20 to 30% too narrow, by our tests."], "caution": "Some of these results are doubtful; see the notes after them.", "values": {"filled_shells": {"Cd 4d": {"electrons_per_atom": 9.9, "centre_eV": -6.44, "lower_mark_eV": -6.6, "upper_mark_eV": -3.4}, "Zn 3d": {"electrons_per_atom": 9.9, "centre_eV": -4.33, "lower_mark_eV": -4.9, "upper_mark_eV": -2.0}, "O 2p": {"electrons_per_atom": 5.5, "centre_eV": -2.19, "lower_mark_eV": -4.2, "upper_mark_eV": -0.8}}, "shares_within_0.3_eV_of_the_valence_band_top_percent": {"O 2p": 85, "Cd 4d": 7, "Zn 3d": 5, "the rest": 2}, "shares_within_0.3_eV_of_the_conduction_band_bottom_percent": {"O 2p": 7, "the rest": 93}, "shares_of_the_highest_filled_state_percent": {"O 2p": 84, "Zn 3d": 8, "Cd 4d": 7, "the rest": 2}, "shares_of_the_lowest_empty_state_percent": {"O 2p": 3, "the rest": 97}}, "structure": {"cell": {"a": 8.455, "c": 8.458}, "sites": [["Mg", "1a", 0, 0, 0], ["Mg", "1c", 0.5, 0.5, 0], ["Mg", "2e", 0, 0.5, 0.5], ["Mg", "2f", 0, 0.5, 0], ["Mg", "4j", 0.2502, 0.2502, 0], ["Mg", "4k", 0.2524, 0.2524, 0.5], ["Mg", "8s", 0.2524, 0, 0.2477], ["Mg", "8t", 0.2503, 0.5, 0.2498], ["Cd", "1b", 0, 0, 0.5], ["Zn", "1d", 0.5, 0.5, 0.5], ["O", "2g", 0, 0, 0.2364], ["O", "2h", 0.5, 0.5, 0.2463], ["O", "4i", 0, 0.5, 0.248], ["O", "4l", 0.2519, 0, 0], ["O", "4m", 0.2635, 0, 0.5], ["O", "4n", 0.2503, 0.5, 0], ["O", "4o", 0.2492, 0.5, 0.5], ["O", "8r", 0.2499, 0.2499, 0.2505]], "relaxed_in": "r²SCAN", "starting_structure": "a calculated one from the Materials Project"}, "ground_state": {"method": "r²SCAN", "program": "our DFT code", "energy_above_hull_meV_per_atom": 17, "magnetic_order": "none"}, "notes_on_the_results": {"notes": ["The rest of the states lies in shells that aren't named, such as most elements' outer s, or in no orbital, as between the atoms. At the conduction-band bottom it is so large that the named shells are a poor description. Most metals' empty p shells aren't projected on, so their neighbours' counts and shares take in part of that weight."]}, "run_times": {"this_property": ["Our DFT code, r²SCAN single point with density of states (64 atoms, 3×3×3 k-mesh, 7×7×7 k-mesh for the density of states): 67 s on 16 vCPUs (AMD EPYC)."]}}